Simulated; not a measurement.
{"formula": "VCl2", "space_group": "P-3m1", "property": "relaxed structure and ground state", "method": {"name": "r²SCAN", "program": "ABINIT 10.8.3", "in_general": "The crystal is relaxed with density functional theory in ABINIT, a plane-wave PAW code, using r²SCAN, a meta-GGA functional, with spin. DFT starts from a learned potential's guess (PET-MAD or PET-OMat) where that lies near the starting structure, and from the starting structure too where the guess goes far. A few collinear magnetic orders are tried wherever a moment survives, and the relaxation keeps the starting symmetry unless such an order lowers it. All this is at 0 K, for perfectly ordered crystals, without zero-point energy, spin–orbit coupling, a Hubbard U or long-range dispersion forces. ABINIT's PAW files are the JTH set, which was made with PBE."}, "caution": "Some of these results are doubtful; see the notes after them.", "structure": {"cell": {"a": 3.579, "c": 6.109}, "sites": [["V", "1a", 0, 0, 0], ["Cl", "2d", "1/3", "2/3", 0.2273]], "relaxed_in": "r²SCAN", "starting_structure": "a calculated one from the Materials Project", "before_relaxation": {"space_group": "P-3m1", "cell": {"a": 3.639, "c": 6.091}, "sites": [["V", "1a", 0, 0, 0], ["Cl", "2d", "1/3", "2/3", 0.2217]]}}, "values": {"volume_Å3_per_atom": 22.59, "density_g_per_cm3": 2.99, "formation_energy_eV_per_atom": -1.708, "band_gap_eV": 2.5, "least_direct_gap_eV": 2.5, "magnetic_order": "antiferromagnetic", "net_spin_moment_μB_per_formula_unit": 0.0, "largest_atomic_spin_moment_μB": 2.44}, "measured": ["Measured at an unlisted temperature: a = 3.600 Å and c = 5.830 Å (Acta Chemica Scandinavica 13, 2146, 1959; COD 1528165). The relaxed volume is 3.6% larger. Only the cell is compared, since that entry's coordinates are uncertain."], "notes_on_the_results": {"notes": ["Relaxed VCl₂: space group P-3m1, 3 atoms in the primitive cell, 22.59 Å³ per atom, 2.99 g/cm³", "Neighbours: V has 6 Cl at 2.49 Å [VCl₆ octahedron]. Cl has 3 V at 2.49 Å. The shortest V–V distance is 3.58 Å.", "The strongest bonds, judged by their lengths, form layers, and the shortest contact between those is Cl–Cl at 3.92 Å.", "Formation energy: −1.708 eV per atom, from bcc V (space group Im-3m) and Cl₂ molecules.", "Magnetism: antiferromagnetic, with no net moment. Spins are opposed in 2/3 of the V–V pairs at 3.58 Å. The moments within atomic spheres, whose radii are about 0.4 of each atom's shortest bond and so grow with it, are V ±2.44 μB.", "This is the lowest state found from nine collinear starts. On the structure to which parallel spins first relaxed, rougher runs with fewer k-points give the states these energies in meV per V, by the share of V–V pairs that are opposed: this order (2/3 at 3.65 Å, all at 6.08 Å and 1/3 at 6.32 Å), −30; 2/3 at 3.65 Å, half at 6.08 Å and 1/3 at 6.32 Å, −28; 2/3 at 3.65 Å, all at 6.08 Å and 2/3 at 6.32 Å, −28; 2/3 at 3.65 Å, none at 6.08 Å and 1/3 at 6.32 Å, −27; parallel, 0. With each relaxed and with the full k-points, this state lies 47 meV per V below parallel spins. The list leaves out further states, from −27 up.", "By our own fit to the orders' energies, the V–V pairs at 3.65 Å favour opposed spins, yet this order has 1/3 of them parallel. So a non-collinear order, which this search leaves out, is likely to be lower on the undistorted crystal, although this order's distortion can make up for that.", "This order strains the crystal by up to 1.1% and shifts atoms by up to 0.05 Å, which is averaged out in the structure above.", "Band gap (r²SCAN): 2.50 eV, direct. That is in the zone of the magnetic cell, which is 4 times as large as the crystal's primitive cell and folds its bands."]}, "run_times": {"this_calculation": ["ABINIT, r²SCAN single point, 15 runs (light settings): from 27 s (3 atoms, 75 k-points) to 8.1 min (12 atoms, 48 k-points, spin-polarised) on 16 vCPUs, summing to 41 min.", "The learned potential PET-OMat, finite-difference Hessian to precondition DFT's relaxation, 10 runs: from 9 s (3 atoms) to 14 s (12 atoms) on 4 vCPUs (AMD EPYC), summing to 1.9 min.", "ABINIT, r²SCAN relaxation, 10 runs (spin-polarised): from 3.2 min (3 atoms, 75 k-points, 4 steps) to 86 min (6 atoms, 256 k-points, 10 steps) on 16 vCPUs, summing to 7.0 h.", "ABINIT, r²SCAN single point with band energies (12 atoms, 128 k-points, bands at 134 k-points, spin-polarised): 28 min on 16 vCPUs (AMD EPYC).", "Together these used 130 vCPU-hours."]}}